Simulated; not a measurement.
{"formula": "C6H18SSi2", "space_group": "C2/c", "property": "spin–orbit splittings at the band edges", "method": {"name": "r²SCAN with spin–orbit coupling", "program": "dft", "known_error": "In our tests on 11 semiconductors with no atom heavier than tellurium, r²SCAN's split-off energies were typically 5% under the measured ones (in Carrier and Wei, arXiv:cond-mat/0403409), while its gaps are usually too narrow, and its spin splittings have had only one test against measurement (Sakano et al., arXiv:1205.3005)."}, "notes": ["The bands, and so the gap, were made self-consistent with spin–orbit coupling, with no atom moved.", "The crystal has an inversion, which with time reversal keeps every level twofold, so no band's spins are split.", "The remaining notes are on the crystal's structure and ground state.", "In a crystal of molecules, the gap in r²SCAN+rVV10 was typically 35 to 45% narrower than by G₀W₀ in our tests."], "structure": {"cell": {"a": 17.866, "b": 5.615, "c": 11.355, "beta": 111.07}, "sites": [["Si", "8f", 0.1005, 0.0895, 0.2614], ["C", "8f", 0.0789, 0.273, 0.116], ["C", "8f", 0.132, 0.2823, 0.4049], ["C", "8f", 0.1815, 0.1316, 0.7753], ["H", "8f", 0.0418, 0.4275, 0.1162], ["H", "8f", 0.0485, 0.1715, 0.0299], ["H", "8f", 0.0903, 0.4287, 0.3967], ["H", "8f", 0.1352, 0.339, 0.1105], ["H", "8f", 0.1373, 0.1785, 0.4888], ["H", "8f", 0.1605, 0.2701, 0.7035], ["H", "8f", 0.1909, 0.3597, 0.4189], ["H", "8f", 0.2021, 0.2179, 0.8678], ["H", "8f", 0.2327, 0.042, 0.7635], ["S", "4e", 0, 0.8655, 0.25]], "relaxed_in": "r²SCAN+rVV10", "starting_structure": "a measured one from the Crystallography Open Database"}, "values": {"r²SCAN_gap_without_the_coupling_eV": 5.13, "r²SCAN_gap_with_the_coupling_eV": 5.13, "valence_top_at": "Γ", "conduction_bottom_at": "Γ", "valence_spin_splitting_meV": 0, "valence_spin_splitting_coefficient_α_eV_Å": 0, "conduction_spin_splitting_meV": 0, "conduction_spin_splitting_coefficient_α_eV_Å": 0}, "ground_state": {"method": "r²SCAN+rVV10", "program": "dft", "energy_above_hull_meV_per_atom": 22, "magnetic_order": "none"}, "notes_on_the_results": {"notes": ["Without the coupling, neither edge is a threefold level that lies clear of the other bands, so no split-off energy is given.", "The remaining notes are on the crystal's structure and ground state.", "Its volume ends 6% smaller than in the measured structure from which it began. The calculation leaves out thermal and zero-point expansion."]}, "run_times": {"this_property": ["r²SCAN single point, 2 runs (54 atoms): 6 s (24 k-points) and 10 s (100 k-points) on 16 vCPUs (AMD EPYC).", "r²SCAN single point with band energies, 2 runs (54 atoms, 24 k-points): 6 s (bands at 5 k-points) and 13 s (bands at 61 k-points) on 16 vCPUs (AMD EPYC).", "r²SCAN+SOC single point with band energies (54 atoms, 24 k-points, with a search for the band edges over many further k-points): 24 s on 16 vCPUs (AMD EPYC).", "Together these used 16 vCPU-minutes."]}}